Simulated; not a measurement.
{"material": "amorphous SiO₂/largely crystalline HfO₂ with an oxide layer of 75% Li and 25% Ba", "family": "dipole layers between amorphous silica and largely crystalline hafnia", "design": {"dopant": "Li", "codopant": "Ba", "share": 25}, "added_cations_1e14_per_cm2": {"Ba": 1.81, "Li": 5.44}, "method": "Learned potentials made this structure. NEP89 quenched the two films, and PET-MAD relaxed them, and then, with every mass set to 25 u, melted the middle of the stack at 5000 K, held it at 3200 K for 4.5 ps, cooled it to 1400 K in 9 ps and then to 100 K, and relaxed it. r²SCAN at 500 eV (PAW, Γ point, dipole correction) then relaxed it for up to 12 steps, towards 0.12 eV/Å. Atoms tagged 0 stayed where the potentials put them, and those tagged 2 moved as one body. The undoped stacks' and crystalline oxides' values were calculated beforehand in the DFT code, with the same PAW files. A threshold shift is the vacuum step of a blank, which is the same stack with a layer of HfO₂, less this stack's.", "check_against_measurements": "This method missed its check: for six elements, differences between mean shifts were 0.32 V off, where 0.25 was allowed and predicting no change gives 0.44. That supports a large change's direction, and not its size. The other quantities are unchecked. No measured shift was compared for Ba. No measured shift was compared for Li.", "limits": "There is no silicon channel, gate metal or fixed charge, and the layer was put at the interface by hand. The potentials have no explicit long-range electrostatics. PET-MAD's energies favour large dipoles more than r²SCAN's do, so it probably exaggerates differences between layers. The slab's free faces can set its gap. The melt's height is fixed by an assumed volume for each oxide, which the added thickness mostly repeats.", "note": "This is one small glass. Its step scatters from glass to glass by 0.6 to 1.2 V, depending on the layer, so only the mean of many is a prediction. A state's shares are as the DFT code divides it among the atoms, and another division would give other shares.", "zero_of_the_shifts": "The blank only adds HfO₂ to HfO₂, which should shift nothing, yet its vacuum step lies 0.26 ± 0.05 V from that of the stack with no layer, for an unknown cause. So the zero of these shifts is unsure by about that much, and those from the blank were mostly more negative than the measured ones.", "threshold_shift_of_all_cells_V": {"mean": -1.077, "standard_error": 0.077, "cells": 126, "mean_from_the_stack_with_no_layer": -0.805}, "r2SCAN": {"vacuum_step_hafnia_less_silica_eV": -1.563, "slab_gap_eV": 3.998, "highest_filled_state_shares": {"O": 0.93, "Si": 0.04, "Hf": 0.01, "Ba": 0.01, "Li": 0.02}, "lowest_empty_state_shares": {"O": 0.43, "Si": 0.0, "Hf": 0.57, "Ba": 0.0, "Li": 0.0}, "threshold_shift_V": -0.364, "largest_force_left_eV_per_angstrom": 0.082, "dopants": {"Ba": {"effective_coordination_number": 5.63, "oxygen_bond_angstrom": 2.732, "share_of_its_oxygens_on_Si": 0.42, "share_of_its_oxygens_on_Hf": 0.67}, "Li": {"effective_coordination_number": 3.06, "oxygen_bond_angstrom": 1.966, "share_of_its_oxygens_on_Si": 0.67, "share_of_its_oxygens_on_Hf": 0.47}}, "Si_O_Si_bridges": 44, "oxygens_on_one_Si": 8, "O_O_bonds": 0}, "structure_from_the_learned_potentials": {"cell_angstrom": [10.5, 10.5, 28.0], "elements": "O O O O Si O O Si Si Si O O Si O O O O Si Si O O O O O Si Si O Si O O O O O Si Si Si O Si Si Si Si O O O O O O Si O O O O O O O O O O Si Si Si O O Si O O Si O O O Si O O O O O Hf O O Hf O O O O Hf O O O O O O O Hf O Hf O Hf O O Hf O O Hf Hf Hf Hf O Hf Hf O O Hf O O Hf O O O O O O Hf Hf O Hf O O O O O Hf Hf Hf O O Hf O Hf O O Hf O O O Ba O Li O Li O Ba Li Li Li Li O O", "tags": "1011010000011000100100010110010101111111100011011001010111101110100100012111122221221221111122111222111211122112121221212111211212122222122112221111111111111", "positions_angstrom": [[1.518, 5.897, 13.404], [8.428, 9.501, 7.387], [1.18, 2.426, 9.658], [3.139, 3.769, 14.107], [6.46, 1.243, 5.91], [8.998, 8.85, 11.815], [7.334, 5.438, 5.627], [0.918, 10.482, 6.424], [5.293, 10.36, 8.155], [8.407, 6.592, 6.086], [3.147, 2.494, 5.993], [8.615, 9.981, 14.11], [8.673, 9.617, 10.458], [2.041, 4.934, 5.964], [6.105, 4.55, 7.877], [6.341, 0.931, 7.503], [5.261, 10.426, 9.744], [0.314, 2.493, 8.237], [7.405, 8.448, 8.082], [1.604, 8.051, 9.886], [0.814, 1.424, 7.147], [8.409, 8.034, 5.255], [5.873, 8.886, 7.694], [5.021, 5.418, 9.936], [0.693, 5.272, 6.831], [4.926, 0.095, 11.295], [5.632, 1.452, 11.91], [3.574, 0.929, 6.039], [9.287, 2.164, 8.63], [4.879, 2.827, 9.855], [3.861, 0.274, 7.514], [3.335, 0.165, 11.423], [2.281, 0.068, 5.526], [0.461, 8.92, 9.062], [2.279, 4.58, 12.963], [8.676, 8.562, 13.392], [5.691, 4.102, 12.105], [0.637, 6.654, 9.539], [8.6, 2.049, 10.117], [5.66, 8.057, 13.104], [2.212, 10.499, 12.6], [7.872, 6.982, 7.578], [10.147, 10.115, 5.476], [5.003, 0.852, 5.24], [8.006, 0.597, 10.536], [9.914, 7.66, 9.051], [0.218, 3.897, 7.496], [5.928, 2.817, 11.105], [0.936, 0.89, 12.033], [9.927, 5.966, 6.06], [1.153, 6.205, 8.059], [7.2, 7.778, 13.445], [7.592, 0.254, 5.25], [1.843, 9.011, 12.969], [3.555, 4.084, 8.004], [7.34, 3.026, 10.366], [3.26, 5.032, 11.741], [9.601, 7.377, 13.948], [0.749, 2.335, 11.246], [6.264, 4.364, 6.245], [4.792, 5.382, 11.53], [10.127, 10.067, 9.816], [0.434, 5.796, 10.812], [4.898, 4.13, 8.918], [9.646, 2.527, 11.255], [6.743, 2.852, 5.796], [3.355, 4.049, 6.378], [1.381, 3.377, 12.287], [0.94, 9.397, 7.628], [4.732, 4.597, 5.69], [8.635, 9.6, 5.778], [7.582, 8.708, 9.666], [4.554, 9.566, 20.944], [0.904, 1.006, 18.456], [0.676, 3.736, 15.237], [3.329, 4.256, 19.078], [2.024, 2.289, 15.078], [7.322, 0.82, 22.704], [2.025, 9.564, 20.738], [0.782, 2.566, 22.326], [7.322, 7.822, 22.716], [3.668, 6.441, 16.435], [7.322, 4.315, 22.71], [4.879, 4.32, 22.752], [7.417, 9.626, 18.587], [4.879, 7.814, 22.755], [4.558, 2.568, 20.939], [8.26, 7.743, 19.014], [8.799, 2.328, 16.988], [8.584, 4.435, 19.196], [5.485, 0.968, 15.553], [5.392, 6.647, 18.368], [6.027, 2.567, 22.333], [9.801, 9.566, 20.947], [4.639, 0.599, 17.269], [3.236, 9.676, 16.87], [7.546, 2.577, 18.596], [4.88, 0.819, 22.755], [7.273, 6.075, 20.755], [6.026, 9.566, 22.336], [5.131, 6.738, 12.322], [3.101, 2.228, 16.785], [9.982, 0.45, 17.098], [0.777, 6.067, 22.329], [2.141, 2.587, 18.618], [2.064, 9.64, 18.516], [3.198, 8.007, 19.155], [3.439, 7.816, 21.224], [6.022, 6.067, 22.336], [8.661, 0.745, 19.111], [8.156, 4.397, 14.728], [8.686, 7.818, 21.237], [1.41, 6.52, 17.901], [7.272, 9.568, 20.751], [7.235, 5.936, 18.203], [4.556, 6.069, 20.936], [10.134, 4.32, 22.757], [0.408, 1.032, 15.426], [2.076, 7.82, 22.702], [6.188, 1.119, 18.468], [9.802, 6.07, 20.943], [3.35, 6.162, 18.381], [10.448, 5.605, 18.717], [3.365, 0.83, 19.066], [3.442, 4.318, 21.221], [6.864, 6.661, 16.285], [5.705, 9.284, 17.57], [2.029, 2.569, 20.738], [8.276, 9.936, 16.864], [2.076, 4.314, 22.695], [5.213, 7.68, 16.444], [3.444, 0.817, 21.221], [8.69, 4.319, 21.236], [10.135, 0.818, 22.755], [9.805, 2.57, 20.943], [0.781, 9.564, 22.328], [0.623, 3.853, 18.281], [8.692, 0.818, 21.233], [2.075, 0.815, 22.692], [9.266, 5.724, 17.125], [9.443, 3.993, 16.043], [2.026, 6.073, 20.742], [10.133, 7.815, 22.76], [7.278, 2.572, 20.749], [1.358, 7.679, 15.267], [4.902, 8.365, 14.509], [10.038, 0.557, 13.732], [0.472, 9.213, 17.448], [4.372, 10.353, 14.471], [5.496, 9.387, 12.199], [5.705, 3.639, 15.05], [7.31, 0.039, 15.324], [8.089, 6.382, 14.781], [10.292, 6.004, 12.615], [1.771, 7.415, 11.924], [6.578, 4.052, 17.642], [2.811, 0.813, 13.898]]}, "structure_after_r2SCAN": {"cell_angstrom": [10.5, 10.5, 28.0], "elements": "O O O O Si O O Si Si Si O O Si O O O O Si Si O O O O O Si Si O Si O O O O O Si Si Si O Si Si Si Si O O O O O O Si O O O O O O O O O O Si Si Si O O Si O O Si O O O Si O O O O O Hf O O Hf O O O O Hf O O O O O O O Hf O Hf O Hf O O Hf O O Hf Hf Hf Hf O Hf Hf O O Hf O O Hf O O O O O O Hf Hf O Hf O O O O O Hf Hf Hf O O Hf O Hf O O Hf O O O Ba O Li O Li O Ba Li Li Li Li O O", "tags": "1011010000011000100100010110010101111111100011011001010111101110100100012111122221221221111122111222111211122112121221212111211212122222122112221111111111111", "positions_angstrom": [[1.505, 5.842, 13.417], [8.428, 9.501, 7.387], [1.189, 2.416, 9.644], [3.146, 3.713, 14.091], [6.46, 1.243, 5.91], [9.032, 8.828, 11.788], [7.334, 5.438, 5.627], [0.918, 10.482, 6.424], [5.293, 10.36, 8.155], [8.407, 6.592, 6.086], [3.147, 2.494, 5.993], [8.622, 9.943, 14.075], [8.685, 9.61, 10.446], [2.041, 4.934, 5.964], [6.105, 4.55, 7.877], [6.341, 0.931, 7.503], [5.302, 10.438, 9.739], [0.314, 2.493, 8.237], [7.405, 8.448, 8.082], [1.618, 8.057, 9.872], [0.814, 1.424, 7.147], [8.409, 8.034, 5.255], [5.873, 8.886, 7.694], [4.999, 5.42, 9.93], [0.693, 5.272, 6.831], [4.946, 0.086, 11.279], [5.621, 1.452, 11.906], [3.574, 0.929, 6.039], [9.287, 2.164, 8.63], [4.891, 2.826, 9.852], [3.861, 0.274, 7.514], [3.351, 0.107, 11.377], [2.281, 0.068, 5.526], [0.469, 8.923, 9.063], [2.279, 4.539, 12.963], [8.694, 8.524, 13.354], [5.699, 4.105, 12.093], [0.654, 6.664, 9.536], [8.607, 2.036, 10.117], [5.683, 8.047, 13.068], [2.224, 10.446, 12.547], [7.872, 6.982, 7.578], [10.147, 10.115, 5.476], [5.003, 0.852, 5.24], [8.012, 0.586, 10.542], [9.923, 7.662, 9.061], [0.218, 3.897, 7.496], [5.936, 2.813, 11.1], [0.955, 0.853, 11.996], [9.927, 5.966, 6.06], [1.153, 6.205, 8.059], [7.22, 7.741, 13.39], [7.592, 0.254, 5.25], [1.832, 8.964, 12.913], [3.555, 4.084, 8.004], [7.354, 3.018, 10.382], [3.267, 5.012, 11.757], [9.616, 7.34, 13.912], [0.761, 2.303, 11.228], [6.264, 4.364, 6.245], [4.788, 5.376, 11.522], [10.132, 10.074, 9.802], [0.486, 5.807, 10.818], [4.898, 4.13, 8.918], [9.662, 2.499, 11.252], [6.743, 2.852, 5.796], [3.355, 4.049, 6.378], [1.401, 3.338, 12.266], [0.94, 9.397, 7.628], [4.732, 4.597, 5.69], [8.635, 9.6, 5.778], [7.591, 8.7, 9.664], [4.518, 9.508, 20.872], [0.89, 0.946, 18.392], [0.65, 3.619, 15.15], [3.311, 4.188, 19.005], [2.032, 2.214, 15.014], [7.287, 0.762, 22.631], [1.989, 9.506, 20.665], [0.747, 2.508, 22.254], [7.286, 7.764, 22.643], [3.67, 6.385, 16.363], [7.286, 4.257, 22.638], [4.843, 4.262, 22.68], [7.4, 9.57, 18.513], [4.843, 7.756, 22.682], [4.522, 2.51, 20.866], [8.239, 7.681, 18.947], [8.788, 2.25, 16.902], [8.566, 4.374, 19.119], [5.482, 0.93, 15.502], [5.384, 6.59, 18.294], [5.992, 2.509, 22.26], [9.765, 9.508, 20.874], [4.623, 0.551, 17.207], [3.22, 9.622, 16.805], [7.542, 2.52, 18.515], [4.845, 0.761, 22.682], [7.238, 6.017, 20.682], [5.99, 9.508, 22.263], [5.119, 6.74, 12.3], [3.084, 2.177, 16.728], [9.98, 0.376, 17.037], [0.741, 6.009, 22.256], [2.11, 2.535, 18.549], [2.059, 9.587, 18.454], [3.17, 7.935, 19.077], [3.404, 7.758, 21.151], [5.986, 6.009, 22.263], [8.646, 0.689, 19.041], [8.162, 4.348, 14.675], [8.651, 7.76, 21.165], [1.406, 6.43, 17.821], [7.236, 9.51, 20.678], [7.227, 5.884, 18.115], [4.52, 6.01, 20.863], [10.099, 4.262, 22.685], [0.441, 0.919, 15.38], [2.04, 7.762, 22.629], [6.178, 1.077, 18.393], [9.767, 6.012, 20.87], [3.344, 6.092, 18.303], [10.429, 5.555, 18.641], [3.351, 0.777, 19.001], [3.406, 4.26, 21.148], [6.86, 6.634, 16.213], [5.682, 9.236, 17.519], [1.993, 2.511, 20.665], [8.272, 9.859, 16.806], [2.04, 4.256, 22.622], [5.203, 7.634, 16.392], [3.408, 0.759, 21.149], [8.654, 4.261, 21.163], [10.1, 0.76, 22.683], [9.769, 2.512, 20.871], [0.745, 9.506, 22.255], [0.589, 3.793, 18.184], [8.657, 0.76, 21.16], [2.04, 0.756, 22.619], [9.265, 5.673, 17.043], [9.444, 3.924, 15.983], [1.99, 6.015, 20.67], [10.098, 7.757, 22.687], [7.242, 2.514, 20.676], [1.365, 7.674, 15.239], [4.928, 8.351, 14.473], [10.056, 0.503, 13.678], [0.456, 9.136, 17.423], [4.413, 10.316, 14.395], [5.536, 9.389, 12.183], [5.709, 3.596, 14.992], [7.308, -0.002, 15.276], [8.119, 6.331, 14.736], [10.284, 5.95, 12.6], [1.752, 7.352, 11.899], [6.577, 3.996, 17.558], [2.84, 0.751, 13.84]]}, "run_times": ["melt and quench of 2 cells with the learned potential PET-MAD, 64 runs (157 atoms): 1,957 to 4,808 s each on 4 vCPUs (AMD EPYC, Intel Xeon).", "r²SCAN relaxation, 126 runs (157 atoms): 85 to 944 s each on 16 vCPUs (AMD EPYC, Intel Xeon).", "HSE06 single point, 4 runs (157 atoms): 383 to 562 s each on 16 vCPUs (AMD EPYC)."]}